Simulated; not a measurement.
{"formula": "Na4CdU3N8", "space_group": "R-3m", "property": "orbital make-up of the electronic states", "method": {"name": "r²SCAN, with Löwdin's projections of the states", "program": "our DFT code", "known_error": "In our tests on 61 crystals, our DFT code and VASP agreed within 0.05 eV on a centre and 1 point on a share nine times in ten, but another choice of orbitals often changes a share by 10 to 60% of itself, and typically moves a centre by 0.1 eV, or by 0.3 for an early metal's d and 0.7 for a metal's p."}, "notes": ["Our DFT code projects the states on free atoms' orbitals, made orthogonal by Löwdin's method, and our own script averages over energy, so counts and shares are approximate.", "A shell's centre is the mean energy of the middle 80% of its filled states, over all its element's atoms, and its marks are the means around their 10% and 90% points. Its count includes its share of the bonds, so a formally empty shell has one too.", "What a shell has below the lowest energy that is counted, as in the 2s bands of N, O and F, is left out, so its count can be short.", "In our tests against measurement (in arXiv:1505.05245 and arXiv:2007.11150), r²SCAN put the d states of Zn and Cd 1.6 to 3.2 eV too high.", "Energies are from the valence-band top, and states are counted down to −12 eV, or −17 for Cd 4d. A shell may have gaps between its marks, so its centre is a mean and needn't be a level. Weight in a distant band can pull a mark far out, and the centre too.", "In reality the 5f states of U are much changed by spin–orbit coupling and by correlation, which are left out, so their figures are only a rough guide.", "The shares of the highest filled and the lowest empty state are means over any states that are degenerate with them. Those within 0.3 eV can differ, since a flatter band nearby can outweigh that state.", "The rest of the states lies in shells that aren't named, such as most elements' outer s, or in no orbital, as between the atoms. Most metals' empty p shells aren't projected on, so their neighbours' counts and shares take in part of that weight.", "The d shell of U is wide enough to take in part of the neighbours' states, so its weight in the filled states can be too high.", "The remaining notes are on the crystal's structure and ground state.", "One of its competing phases is an azide, and r²SCAN makes azides too stable beside N₂. So an azide can seem stable though the real one would release energy by giving off N₂.", "In our tests against measurement, r²SCAN bound U₂N₃ too strongly, by 0.12 to 0.15 eV per atom, though it had UN's formation energy right.", "With spin–orbit coupling a gap in r²SCAN is usually too narrow, so it needn't be nearer the real one than the gap without."], "structure": {"cell": {"a": 6.901, "c": 16.82}, "sites": [["Na", "3a", 0, 0, 0], ["Na", "9e", 0.5, 0, 0], ["Cd", "3b", 0, 0, 0.5], ["U", "9d", 0.5, 0, 0.5], ["N", "6c", 0, 0, 0.23], ["N", "18h", 0.1482, 0.8518, 0.1037]], "relaxed_in": "r²SCAN", "starting_structure": "a calculated one from the Alexandria database"}, "values": {"filled_shells": {"Cd 4d": {"electrons_per_atom": 10.0, "centre_eV": -7.75, "lower_mark_eV": -7.9, "upper_mark_eV": -7.4}, "U 6d": {"electrons_per_atom": 2.0, "centre_eV": -3.11, "lower_mark_eV": -5.9, "upper_mark_eV": -1.2}, "U 5f": {"electrons_per_atom": 2.6, "centre_eV": -1.67, "lower_mark_eV": -3.6, "upper_mark_eV": -0.7}, "N 2p": {"electrons_per_atom": 3.9, "centre_eV": -2.16, "lower_mark_eV": -3.9, "upper_mark_eV": -0.7}}, "shares_within_0.3_eV_of_the_valence_band_top_percent": {"N 2p": 70, "U 5f": 19, "Cd 4d": 3, "U 6d": 3, "the rest": 5}, "shares_within_0.3_eV_of_the_conduction_band_bottom_percent": {"U 5f": 96, "N 2p": 2, "U 6d": 1, "the rest": 2}, "shares_of_the_highest_filled_state_percent": {"N 2p": 69, "U 5f": 23, "Cd 4d": 3, "the rest": 4}, "shares_of_the_lowest_empty_state_percent": {"U 5f": 96, "N 2p": 1, "the rest": 2}}, "ground_state": {"method": "r²SCAN", "program": "our DFT code", "energy_above_hull_meV_per_atom": 27, "magnetic_order": "none"}, "notes_on_the_results": {"notes": ["The remaining notes are on the crystal's structure and ground state.", "At its size, the gap in r²SCAN is typically 20 to 40% too narrow, by our tests, and can be under half the real one."]}, "run_times": {"this_property": ["Our DFT code, r²SCAN single point with density of states (16 atoms, 5×5×5 k-mesh, 10×10×10 k-mesh for the density of states): 36 s on 16 vCPUs (Intel Xeon)."]}}